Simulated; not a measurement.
{"formula": "Sr2H2Po", "space_group": "I4/mmm", "property": "refractive index and optical absorption", "method": {"name": "r²SCAN by independent particles, moved to HSE06's gap, without excitons, local fields, phonons or spin–orbit coupling", "program": "dft", "known_error": "In our tests on 54 crystals with direct gaps over 1.2 eV, it missed the refractive index measured below the gap by 3% on average, while Abbe numbers were about a quarter too high, and absorption near the edge was often only half the measured."}, "notes": ["If p, d or f levels of Po form a band edge, spin–orbit coupling mixes them, which can brighten a weak or forbidden transition, though not one that parity forbids, and can shrink the spread between polarisations.", "The onsets share the error of HSE06's gap. We have no test against measurement on compounds of Po or At, and in our tests on 56 of Tl, Pb or Bi, HSE06 without spin–orbit coupling missed the measured gap by 0.5 eV on average, and was usually too wide.", "Coordinates of k are in the reciprocal axes of the conventional cell.", "The remaining notes are on the crystal's structure and ground state.", "Nearly all the compounds of Po from which the hull is built are copies of like elements' compounds, so a missing competing phase is likelier than usual.", "Without spin–orbit coupling, the gap in r²SCAN of a compound of Pb, Bi or Po can be far wider than the real one, as it is in PbTe and Bi₂Te₃.", "With spin–orbit coupling a gap in r²SCAN is usually too narrow, so it needn't be nearer the real one than the gap without."], "caution": "Some of these results are doubtful; see the notes after them.", "values": {"refractive_index_at_long_wavelengths": 2.39, "electronic_permittivity": 5.7, "refractive_index_at_589_nm": 2.61, "refractive_index_at_589_nm_by_polarisation": {"across c": 2.6, "along c": 2.63}, "birefringence_at_long_wavelengths": 0.001, "birefringence_at_589_nm": 0.033, "abbe_number": null, "onset_of_direct_absorption_at_1_per_μm_eV": 2.66, "onset_above_band_gap_eV": 0.76, "onset_of_direct_absorption_at_10_per_μm_eV": 3.31, "direct_absorption_at_589_nm_per_μm": 0, "efficiency_of_an_ideal_solar_cell_0.5_μm_thick_by_direct_absorption_percent": 7.6}, "structure": {"cell": {"a": 4.247, "c": 13.07}, "sites": [["Sr", "4e", 0, 0, 0.3508], ["H", "4d", 0, 0.5, 0.25], ["Po", "2a", 0, 0, 0]], "relaxed_in": "r²SCAN", "starting_structure": "a guess, made by putting other elements into another crystal's structure, with its cell estimated from like compounds, by learned potentials and a fit to DFT's volumes"}, "ground_state": {"method": "r²SCAN", "program": "dft", "energy_above_hull_meV_per_atom": 0, "magnetic_order": "none"}, "notes_on_the_results": {"notes": ["Every transition is moved up by 0.31 eV, which makes the least direct gap 2.29 eV, as in HSE06. The band gap in HSE06 is 1.90 eV, and without phonons nothing is absorbed between the two.", "The transition across r²SCAN's least direct gap, at the zone-boundary point k = (0, 0, 1), is weak: its Kane energy 2|p|²/m is 0.01 eV, as a mean over polarisations (0.02 across c and 0.00 along c). That is summed over the 2 transitions within about 0.03 eV of the lowest. The first transition at that point whose mean Kane energy is 1 eV or more lies 0.42 eV higher.", "Direct absorption that is under 1 per μm, but can still matter in a thick piece, begins at the least direct gap of 2.29 eV.", "Some polarisation reaches 1 per μm at 2.61 eV, and at 2.69 eV all of them do, a spread of 0.08 eV. By axis, it is first reached at 2.61 eV across c and 2.69 eV along c.", "Up to 9 eV, the mean ε₂, smoothed by 0.1 eV, has peaks of 7.8 at 3.8 eV and 9.3 at 5.1 eV.", "The mean index rises by 0.2447 from 656 to 486 nm, for an Abbe number of 6.6, which doesn't count, since the crystal absorbs at or near those wavelengths.", "Sunlight (AM1.5G) offers 17.0 mA/cm² above the band gap of 1.90 eV, of which a film 500 nm thick on a mirror, with no reflection at its front, absorbs 5.3 by direct transitions. With only the radiative loss of a perfect absorber with that gap, a film's efficiency would be 7.6%. With so indirect a gap a real film also absorbs with a phonon's help, as silicon does, and could be far more efficient.", "Spin–orbit coupling, which is left out, narrows the least direct gap by 0.72 eV, and may move the onsets by as much. The absorption at 589 nm could then be much stronger. A solar cell's efficiency could be far from this one."]}, "run_times": {"this_property": ["HSE06 single point (5 atoms, 72 k-points): 5 s on 16 vCPUs (AMD EPYC).", "r²SCAN single point with independent-particle optics, 2 runs (5 atoms, 147 k-points): 11 s (1 k-point for the optics, 20 empty bands) and 42 s (33 empty bands, k·p interpolation between the k-points) on 4 vCPUs (Intel Xeon).", "Together these used 4.9 vCPU-minutes."]}}